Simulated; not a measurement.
{"material": "amorphous As₃₆Ga₆Te₅₈", "family": "infrared chalcogenide glasses", "design": {"base": "Te", "second": "Ga", "second_percent": 6, "third": "As", "third_percent": 36, "fourth": null, "fourth_percent": 0}, "nominal_atomic_percent": {"As": 36.0, "Ga": 6.0, "Te": 58.0}, "method": "One cell of this glass, which learned potentials quenched from the melt and DFT then relaxed. One cell's values scatter about the glass's. The melts were cooled under a load, which was chosen to bring six trial glasses near their measured densities. So fast a quench leaves more disorder than a real glass has, and the composition may really crystallise or unmix. VASP then calculated the cells in r²SCAN+rVV10 at one k-point, without spin. A cell counts as relaxed if no force is over 0.15 eV/Å. A learned potential proposes how the ions follow a strain or a field, and directions in which it slides are pinned. That can leave one cell's modulus a fifth too high. The moduli are Voigt's averages, an upper bound. Neighbours are counted within 0.4 Å of the sum of their covalent radii but not across four-membered rings, and their means are over the atoms. The mean bond length averages each kind of bond's median. The formation energy is from the elements' crystals and molecules, whose runs had their own cutoff and k-meshes, with no correction. The electrons' responses are plain r²SCAN's. The spectrum is of independent electrons on a finer mesh, with the empty bands raised by HSE06's shift. Tauc's line is fitted where α is 100,000 to 400,000 per cm. The index is at 1550 nm, from that spectrum alone. The index leaves out the defects' absorption, below the Tauc gap or under 0.25 eV in r²SCAN. A nearly gapless cell's index can be a fifth from the others'.", "check_against_measurements": {"summary": "Against measurements on chalcogenide films and glasses, this method's mean error, and its root-mean-square error in a change, were: density 3% low and 4% (32 cases, and 1 with no value); Young's modulus 14% low and 20% (32 cases); index 7% high and 11% (18 cases); dielectric constant κ 4% high and 24% (8 cases, and 2 with no value); Tauc gap 22% low and 29% (27 cases). Over amorphous materials of all sorts, they were 1% high and 2% for 50 bond lengths, and 1% high and 13% for 53 coordination numbers. Between like materials the Tauc gap did no better than predicting no change. There were too few cases to judge dielectric constant κ. No formation energy or thermal conductivity was compared.", "properties": {"density": {"bar": "met", "least_change_taken_as_resolved": "10%"}, "Young's modulus": {"bar": "missed, with an error in a change of 20%, against a bar of 13% and 44% for predicting no change", "least_change_taken_as_resolved": "22%"}, "refractive index": {"bar": "missed, with an error in a change of 11%, against a bar of 3.5% and 22% for predicting no change", "least_change_taken_as_resolved": "13%"}, "mean bond length": {"bar": "missed, with an error in a change of 2.7% among films, against a bar of 2% and 22% for predicting no change", "least_change_taken_as_resolved": "4%"}, "mean coordination number": {"bar": "missed, with an error in a change of 13% (15% among films), against a bar of 10% and 69% for predicting no change", "least_change_taken_as_resolved": "17%"}}, "failed": {"Tauc gap, between like materials": "an error in a change of 29%, against a bar of 9% and 24% for predicting no change"}}, "atoms_in_the_cell": {"As": 36, "Ga": 6, "Te": 58}, "density_g_per_cm3": 5.379, "youngs_modulus_gpa": 22.482, "mean_coordination": 2.62, "mean_bond_length_angstrom": 2.65, "formation_energy_ev_per_atom": 0.059, "refractive_index": 4.281, "tauc_gap_ev": 0.751, "bulk_modulus_gpa": 18.313, "shear_modulus_gpa": 8.678, "hse06_gap_between_levels_at_gamma_ev": 0.753, "failures": ["It gave no response to a field. The electrons didn't reach self-consistency."], "structure_from_the_learned_potential": {"cubic_cell_side_angstrom": 14.696, "positions_angstrom": {"As": [[5.974, 9.36, 4.941], [12.039, 4.728, 12.569], [7.7, 12.893, 13.657], [2.629, 5.319, 5.569], [5.609, 0.884, 9.098], [3.369, 13.187, 3.327], [9.522, 11.855, 12.318], [12.341, 4.117, 6.639], [5.126, 10.538, 13.077], [2.82, 3.484, 11.404], [6.608, 7.367, 8.029], [1.377, 6.209, 14.281], [13.242, 8.9, 0.095], [1.336, 14.436, 13.563], [10.014, 3.469, 11.798], [4.714, 12.537, 5.244], [11.124, 11.905, 4.249], [1.614, 8.778, 2.571], [13.384, 4.495, 10.521], [3.48, 5.836, 7.826], [7.11, 10.642, 14.595], [6.688, 11.605, 4.08], [13.107, 11.442, 8.517], [6.292, 9.743, 7.385], [8.886, 9.615, 13.188], [13.676, 0.168, 6.91], [7.201, 9.043, 11.45], [11.878, 13.131, 7.17], [3.667, 10.286, 5.123], [0.696, 5.962, 10.579], [5.923, 12.624, 11.916], [12.703, 7.994, 7.289], [0.181, 6.796, 3.057], [9.945, 3.603, 5.983], [0.79, 12.022, 13.421], [8.819, 0.635, 8.073]], "Ga": [[8.427, 14.494, 4.527], [6.398, 5.155, 5.401], [11.148, 14.358, 1.293], [2.588, 0.103, 8.219], [12.974, 10.247, 4.487], [6.756, 4.627, 13.746]], "Te": [[12.715, 13.751, 3.294], [14.164, 2.999, 3.978], [0.265, 13.998, 9.013], [14.69, 10.856, 2.583], [13.308, 13.06, 12.281], [4.879, 0.474, 2.59], [4.649, 13.167, 8.565], [1.557, 4.265, 8.705], [6.159, 0.964, 5.114], [3.829, 11.647, 0.386], [0.265, 2.814, 12.022], [12.044, 1.822, 0.153], [11.596, 12.182, 14.373], [9.859, 10.967, 2.098], [8.506, 7.423, 9.854], [7.437, 3.539, 3.567], [11.984, 7.845, 4.667], [1.95, 8.752, 14.625], [0.493, 8.205, 9.202], [11.121, 1.138, 12.186], [11.706, 3.304, 2.757], [7.527, 11.418, 10.162], [3.445, 0.978, 10.639], [12.934, 2.224, 8.379], [3.666, 9.698, 7.679], [11.055, 9.74, 8.369], [2.466, 8.996, 11.147], [10.458, 1.037, 5.673], [10.584, 6.918, 12.607], [5.236, 3.927, 7.458], [2.306, 5.504, 1.96], [8.332, 6.766, 6.133], [9.23, 4.062, 14.256], [3.964, 14.384, 14.281], [11.015, 8.438, 1.505], [4.66, 6.457, 11.128], [0.602, 14.485, 1.363], [8.628, 14.149, 1.949], [5.432, 3.48, 1.023], [2.155, 11.725, 11.192], [6.092, 4.075, 11.275], [11.522, 5.897, 8.414], [7.586, 0.64, 10.755], [8.914, 3.236, 8.385], [10.622, 13.877, 9.317], [1.448, 14.138, 4.855], [4.533, 6.679, 4.377], [8.354, 12.245, 5.979], [14.606, 10.847, 6.461], [8.884, 5.773, 2.54], [6.019, 7.156, 13.892], [13.526, 6.279, 0.312], [7.073, 7.699, 1.84], [12.457, 8.878, 12.181], [2.687, 1.601, 6.099], [1.108, 2.666, 1.756], [0.937, 7.269, 5.611], [3.271, 2.769, 14.036]]}}, "structure_relaxed_by_dft": {"cubic_cell_side_angstrom": 14.807, "positions_angstrom": {"As": [[5.764, 9.328, 5.282], [12.268, 4.663, 12.621], [7.968, 12.892, 13.41], [2.918, 5.596, 5.473], [5.37, 1.263, 9.207], [3.615, 13.274, 3.467], [9.856, 11.543, 12.367], [12.25, 4.046, 6.675], [5.223, 10.649, 13.217], [2.744, 3.541, 11.628], [6.671, 7.576, 8.247], [2.213, 6.649, 14.633], [13.726, 9.149, 14.306], [1.566, 14.663, 13.792], [10.108, 3.588, 11.912], [5.2, 12.57, 5.229], [11.115, 11.517, 4.039], [1.554, 8.842, 3.132], [13.581, 4.427, 10.51], [3.557, 6.133, 7.793], [7.264, 10.831, 14.656], [6.65, 11.144, 3.737], [12.915, 11.45, 8.812], [6.421, 10.054, 7.843], [8.978, 9.473, 13.409], [13.571, 14.77, 7.0], [7.258, 8.924, 11.701], [11.675, 13.158, 7.501], [3.661, 10.627, 5.554], [0.794, 5.916, 10.72], [6.029, 12.607, 11.823], [12.577, 7.866, 7.621], [0.096, 6.825, 2.965], [9.891, 3.397, 6.068], [0.861, 12.279, 13.503], [8.658, 0.358, 8.494]], "Ga": [[8.529, 14.718, 4.226], [6.589, 5.588, 5.347], [10.989, 14.164, 1.242], [2.353, 0.255, 8.271], [13.1, 10.033, 4.855], [6.683, 4.772, 13.833]], "Te": [[12.49, 13.601, 3.308], [13.682, 2.604, 3.63], [0.13, 13.987, 9.08], [14.627, 10.82, 2.889], [13.405, 13.373, 12.554], [4.903, 0.643, 2.784], [4.591, 13.667, 8.45], [1.701, 4.444, 8.648], [6.389, 1.115, 5.129], [4.318, 12.034, 0.477], [0.2, 2.69, 12.011], [12.305, 1.369, 14.799], [11.671, 12.071, 14.39], [10.074, 10.221, 1.945], [8.546, 7.297, 10.097], [7.567, 3.938, 3.475], [11.961, 7.72, 5.035], [2.476, 9.1, 0.654], [0.644, 8.237, 9.498], [10.24, 1.161, 12.905], [11.718, 3.441, 1.866], [7.554, 11.309, 10.074], [3.272, 1.083, 10.763], [13.143, 2.183, 8.38], [3.808, 10.123, 8.128], [10.934, 9.659, 8.61], [2.429, 9.014, 11.564], [10.612, 0.972, 5.435], [10.818, 6.934, 12.695], [5.547, 4.4, 7.473], [2.149, 5.384, 2.129], [8.356, 7.328, 6.194], [9.298, 4.592, 14.234], [4.189, 14.682, 14.374], [11.913, 8.264, 1.29], [4.644, 6.63, 11.089], [0.719, 14.427, 1.431], [8.474, 14.479, 1.632], [5.489, 3.728, 1.156], [2.231, 11.788, 11.313], [6.022, 4.181, 11.36], [11.345, 5.712, 8.524], [7.395, 0.673, 10.821], [8.807, 2.992, 8.418], [10.753, 14.176, 9.702], [1.623, 14.02, 5.067], [4.696, 7.063, 4.037], [8.701, 12.071, 5.281], [14.517, 10.895, 6.824], [8.979, 6.177, 2.46], [5.843, 7.289, 13.839], [14.427, 6.612, 14.124], [7.095, 7.98, 1.629], [12.459, 9.142, 11.989], [2.28, 1.686, 6.099], [0.976, 2.484, 1.772], [0.554, 6.677, 5.558], [3.238, 2.899, 14.219]]}}, "run_times": ["melt and quench on a learned NEP in LAMMPS, and an anneal on PET-MAD-S 1.6, 6 runs (100 atoms): 1,053 to 1,246 s each on 4 vCPUs (AMD EPYC).", "r²SCAN+rVV10 relaxation in VASP, 6 runs (100 atoms): 1,654 to 3,604 s each on 16 vCPUs (AMD EPYC, Intel Xeon).", "r²SCAN response to a field in VASP, 2 runs (100 atoms): 4,539 to 6,767 s each on 16 vCPUs (AMD EPYC).", "r²SCAN+rVV10 force constants in VASP, 2 runs (100 atoms): 801 to 949 s each on 16 vCPUs (AMD EPYC, Intel Xeon).", "r²SCAN+rVV10 elastic constants in VASP, 6 runs (100 atoms): 1,098 to 1,732 s each on 16 vCPUs (AMD EPYC, Intel Xeon).", "HSE06 levels in VASP, 4 runs (100 atoms): 189 to 274 s each on 16 vCPUs (AMD EPYC, Intel Xeon).", "r²SCAN optical spectrum in VASP, 4 runs (100 atoms): 738 to 1,061 s each on 16 vCPUs (AMD EPYC).", "r²SCAN response to a field in VASP, with no result, 2 runs: 64 to 9,202 s each on 16 vCPUs (AMD EPYC, Intel Xeon)."]}